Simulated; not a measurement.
{"material": "amorphous SiO₂/largely crystalline HfO₂ with an oxide layer of 75% Dy and 25% Sc", "family": "dipole layers between amorphous silica and largely crystalline hafnia", "design": {"dopant": "Sc", "codopant": "Dy", "share": 75}, "added_cations_1e14_per_cm2": {"Dy": 5.44, "Sc": 1.81}, "method": "Learned potentials made this structure. NEP89 quenched the two films, and PET-MAD relaxed them, and then, with every mass set to 25 u, melted the middle of the stack at 5000 K, held it at 3200 K for 4.5 ps, cooled it to 1400 K in 9 ps and then to 100 K, and relaxed it. r²SCAN in our DFT code at 500 eV (PAW, Γ point, dipole correction) then relaxed it for up to 12 steps, towards 0.12 eV/Å. Atoms tagged 0 stayed where the potentials put them, and those tagged 2 moved as one body. The undoped stacks' and crystalline oxides' values were calculated beforehand in our DFT code, with the same PAW files. A threshold shift is the vacuum step of a blank, which is the same stack with a layer of HfO₂, less this stack's. The learned potential is poor for open 4f shells, so it melted Y in place of Dy, and only the DFT relaxation tells the two apart. There Dy is trivalent, with its 4f electrons held in the core, so their levels are left out of the gap.", "check_against_measurements": "This method missed its check: for six elements, differences between mean shifts were 0.32 V off, where 0.25 was allowed and predicting no change gives 0.44. That supports a large change's direction, and not its size. The other quantities are unchecked. Measured with Dy alone, in other stacks: about −0.25 V from a 1 nm cap, of which an unknown share reached the interface (Van Elshocht et al., Journal of Vacuum Science and Technology B 27, 209, 2009). Measured with Sc alone, in other stacks: −0.05 V for a whole film of its oxide, with fixed charge taken out (Adachi et al., ECS Transactions 11(4), 157, 2007).", "limits": "There is no silicon channel, gate metal or fixed charge, and the layer was put at the interface by hand. The potentials have no explicit long-range electrostatics. PET-MAD's energies favour large dipoles more than r²SCAN's do, so it probably exaggerates differences between layers. The slab's free faces can set its gap. The melt's height is fixed by an assumed volume for each oxide, which the added thickness mostly repeats.", "note": "This is one small glass. Its step scatters from glass to glass by 0.6 to 1.2 V, depending on the layer, so only the mean of many is a prediction. A state's shares are as our DFT code divides it among the atoms, and another division would give other shares.", "caution": "Some of these results are doubtful; see the notes after them.", "zero_of_the_shifts": "The blank only adds HfO₂ to HfO₂, which should shift nothing, yet its vacuum step lies 0.26 ± 0.05 V from that of the stack with no layer, for an unknown cause. So the zero of these shifts is unsure by about that much, and those from the blank were mostly more negative than the measured ones.", "threshold_shift_of_all_cells_V": {"mean": -0.432, "standard_error": 0.078, "cells": 127, "mean_from_the_stack_with_no_layer": -0.169}, "r2SCAN": {"vacuum_step_hafnia_less_silica_eV": -1.316, "slab_gap_eV": 4.017, "highest_filled_state_shares": {"O": 0.92, "Si": 0.0, "Hf": 0.05, "Dy": 0.02, "Sc": 0.0}, "lowest_empty_state_shares": {"O": 0.41, "Si": 0.0, "Hf": 0.56, "Dy": 0.02, "Sc": 0.0}, "threshold_shift_V": -0.364, "largest_force_left_eV_per_angstrom": 0.388, "dopants": {"Dy": {"effective_coordination_number": 5.36, "oxygen_bond_angstrom": 2.251, "share_of_its_oxygens_on_Si": 0.64, "share_of_its_oxygens_on_Hf": 0.54}, "Sc": {"effective_coordination_number": 4.76, "oxygen_bond_angstrom": 2.073, "share_of_its_oxygens_on_Si": 0.67, "share_of_its_oxygens_on_Hf": 0.33}}, "Si_O_Si_bridges": 36, "oxygens_on_one_Si": 24, "O_O_bonds": 0}, "structure_from_the_learned_potentials": {"cell_angstrom": [10.5, 10.5, 29.0], "elements": "O O Si O O Si O Si Si O O O Si O O O O O O O O O O Si O O O O O Si Si O Si Si O O O O Si O O O O Si Si O Si Si Si O O Si Si O Si O O O Si O O O Si O Si O O Si O O O Si O O Hf O O O Hf O Hf O O O O O O Hf O O Hf O O O O O Hf O Hf O Hf O Hf O Hf Hf O Hf Hf Hf O Hf O O Hf O O Hf O Hf O Hf O O O O O O O O Hf Hf O Hf O O O O Hf O Hf O O O Dy O Sc O Sc O O O O O O Dy Dy O Dy O Dy O O Dy", "tags": "10111001000001111011110001100110010111100010001010000010110100100001101012122121121112211211112112221122221222212121212211221221111211122221121211111111111111111111", "positions_angstrom": [[8.986, 9.846, 10.331], [4.267, 9.809, 8.711], [2.29, 1.808, 11.49], [2.662, 7.135, 12.209], [2.897, 0.991, 10.217], [1.011, 0.326, 6.664], [6.202, 9.382, 6.79], [7.367, 1.919, 13.111], [4.406, 6.244, 7.132], [1.91, 1.123, 5.562], [3.037, 5.492, 7.523], [6.726, 3.792, 5.103], [10.164, 8.204, 6.551], [1.091, 6.618, 10.087], [9.257, 0.216, 16.776], [6.052, 5.572, 15.592], [9.237, 4.071, 10.77], [7.624, 4.59, 7.521], [2.503, 0.83, 12.814], [3.659, 6.418, 14.632], [0.68, 1.945, 11.214], [2.672, 3.338, 11.881], [8.337, 10.475, 7.781], [10.288, 6.881, 9.092], [7.386, 8.302, 8.83], [1.721, 3.954, 9.202], [9.158, 7.165, 10.26], [5.408, 3.419, 7.384], [9.9, 5.67, 8.086], [5.754, 9.428, 16.448], [7.655, 9.09, 13.093], [10.489, 1.35, 7.369], [3.357, 1.663, 6.089], [1.811, 7.803, 11.025], [8.288, 2.269, 6.449], [2.466, 8.873, 10.059], [2.013, 10.247, 15.142], [0.693, 8.678, 11.845], [8.166, 8.491, 10.248], [9.252, 4.658, 5.599], [2.946, 2.609, 7.37], [0.332, 9.541, 5.938], [9.265, 8.912, 13.424], [2.288, 4.052, 7.698], [7.985, 3.82, 6.131], [8.599, 2.178, 9.085], [8.048, 3.114, 10.297], [4.647, 9.438, 7.17], [2.816, 10.2, 9.23], [0.233, 6.815, 5.916], [1.908, 10.267, 7.888], [6.268, 4.406, 8.374], [8.918, 1.454, 7.687], [4.84, 5.424, 5.767], [1.687, 1.07, 14.254], [10.433, 8.205, 8.165], [4.244, 6.711, 17.228], [6.66, 3.872, 9.829], [7.622, 9.087, 7.444], [6.903, 8.255, 14.217], [4.16, 0.255, 6.317], [5.475, 5.844, 8.341], [7.899, 0.929, 17.147], [4.175, 7.852, 6.923], [10.364, 5.351, 6.554], [8.543, 8.26, 6.391], [1.026, 4.237, 6.697], [4.488, 5.83, 15.899], [7.647, 0.252, 13.131], [4.233, 2.712, 5.173], [7.531, 2.133, 11.496], [5.255, 3.833, 5.788], [4.978, 9.694, 17.935], [6.516, 0.643, 23.837], [8.82, 4.148, 17.75], [6.519, 4.142, 23.847], [1.265, 0.64, 23.838], [3.553, 1.798, 16.719], [2.56, 9.383, 23.468], [0.174, 2.95, 17.576], [6.495, 6.052, 19.773], [9.286, 2.39, 22.078], [5.327, 0.799, 20.223], [7.551, 0.651, 18.719], [6.569, 0.374, 16.252], [8.958, 7.642, 23.89], [6.564, 5.889, 21.885], [0.566, 6.536, 16.623], [5.13, 7.605, 19.897], [6.561, 9.392, 21.88], [1.068, 5.976, 19.65], [1.926, 2.587, 14.796], [5.676, 4.148, 20.316], [2.771, 9.974, 19.078], [6.565, 2.399, 21.883], [9.418, 7.626, 16.194], [9.628, 4.415, 14.202], [1.313, 5.886, 21.885], [2.563, 2.386, 23.471], [6.517, 7.644, 23.839], [3.925, 1.144, 18.578], [0.931, 4.817, 15.452], [7.812, 9.389, 23.464], [4.033, 9.385, 22.078], [10.399, 0.64, 22.364], [7.813, 2.388, 23.468], [1.989, 5.174, 17.956], [7.813, 5.889, 23.47], [2.562, 5.884, 23.473], [10.398, 7.639, 22.364], [3.706, 7.636, 23.895], [6.686, 2.436, 19.769], [3.711, 4.135, 23.897], [10.035, 5.779, 18.212], [5.147, 7.637, 22.368], [7.768, 7.472, 19.812], [4.035, 5.887, 22.085], [2.112, 3.364, 16.905], [1.265, 7.636, 23.84], [10.402, 4.14, 22.368], [2.309, 2.383, 18.886], [1.086, 9.194, 19.804], [8.957, 0.637, 23.889], [9.284, 9.39, 22.072], [5.456, 2.446, 18.218], [3.705, 0.631, 23.891], [1.315, 2.396, 21.884], [1.04, 7.604, 14.693], [3.834, 4.297, 15.933], [1.469, 8.006, 17.736], [3.615, 8.081, 18.508], [5.152, 4.139, 22.372], [8.762, 5.004, 15.91], [0.345, 2.398, 19.522], [7.794, 2.522, 16.781], [4.038, 2.389, 22.084], [1.311, 9.387, 21.881], [8.961, 4.138, 23.891], [5.147, 0.637, 22.365], [0.333, 4.214, 20.301], [7.647, 6.88, 15.513], [1.268, 4.139, 23.846], [8.681, 2.925, 19.426], [9.285, 5.889, 22.081], [3.054, 8.471, 14.11], [0.554, 5.077, 12.796], [10.411, 7.184, 13.044], [0.101, 0.471, 20.13], [0.71, 4.047, 10.822], [8.787, 6.164, 13.729], [7.265, 8.47, 11.63], [8.618, 2.801, 13.715], [6.038, 2.296, 13.897], [10.46, 7.621, 20.243], [6.786, 8.245, 16.861], [5.57, 2.708, 15.983], [2.518, 4.644, 13.726], [2.489, 7.477, 20.013], [10.019, 0.187, 11.914], [7.153, 5.041, 18.225], [10.345, 9.562, 15.406], [0.108, 0.816, 13.971], [4.624, 9.171, 15.371], [6.75, 9.289, 19.592]]}, "structure_after_r2SCAN": {"cell_angstrom": [10.5, 10.5, 29.0], "elements": "O O Si O O Si O Si Si O O O Si O O O O O O O O O O Si O O O O O Si Si O Si Si O O O O Si O O O O Si Si O Si Si Si O O Si Si O Si O O O Si O O O Si O Si O O Si O O O Si O O Hf O O O Hf O Hf O O O O O O Hf O O Hf O O O O O Hf O Hf O Hf O Hf O Hf Hf O Hf Hf Hf O Hf O O Hf O O Hf O Hf O Hf O O O O O O O O Hf Hf O Hf O O O O Hf O Hf O O O Dy O Sc O Sc O O O O O O Dy Dy O Dy O Dy O O Dy", "tags": "10111001000001111011110001100110010111100010001010000010110100100001101012122121121112211211112112221122221222212121212211221221111211122221121211111111111111111111", "positions_angstrom": [[8.872, 9.725, 10.424], [4.267, 9.809, 8.711], [2.2, 1.552, 11.43], [3.067, 7.053, 11.898], [2.999, 0.969, 10.17], [1.011, 0.326, 6.664], [6.202, 9.382, 6.79], [6.998, 1.487, 12.927], [4.406, 6.244, 7.132], [1.91, 1.123, 5.562], [3.037, 5.492, 7.523], [6.726, 3.792, 5.103], [10.164, 8.204, 6.551], [1.126, 6.61, 9.996], [8.907, -0.436, 16.588], [5.677, 5.162, 15.313], [9.028, 3.688, 11.138], [7.624, 4.59, 7.521], [2.225, 0.444, 12.657], [3.125, 5.875, 14.86], [0.615, 1.625, 11.004], [2.489, 3.063, 11.868], [8.337, 10.475, 7.781], [10.288, 6.881, 9.092], [7.386, 8.302, 8.83], [1.677, 3.926, 9.189], [9.17, 7.089, 10.292], [5.408, 3.419, 7.384], [9.9, 5.67, 8.086], [5.408, 8.754, 16.283], [7.451, 8.763, 12.977], [10.489, 1.35, 7.369], [3.357, 1.663, 6.089], [1.948, 7.669, 10.969], [8.288, 2.269, 6.449], [2.225, 8.985, 10.104], [1.752, 9.675, 14.927], [0.858, 8.264, 12.039], [8.076, 8.371, 10.264], [9.252, 4.658, 5.599], [2.946, 2.609, 7.37], [0.332, 9.541, 5.938], [9.086, 8.569, 13.173], [2.288, 4.052, 7.698], [7.985, 3.82, 6.131], [8.599, 2.178, 9.085], [7.862, 2.878, 10.366], [4.647, 9.438, 7.17], [2.809, 10.18, 9.218], [0.233, 6.815, 5.916], [1.908, 10.267, 7.888], [6.268, 4.406, 8.374], [8.918, 1.454, 7.687], [4.84, 5.424, 5.767], [1.471, 0.571, 14.153], [10.433, 8.205, 8.165], [4.157, 5.867, 17.386], [6.645, 3.844, 9.821], [7.622, 9.087, 7.444], [6.77, 7.885, 14.114], [4.16, 0.255, 6.317], [5.475, 5.844, 8.341], [7.517, 0.244, 16.925], [4.175, 7.852, 6.923], [10.364, 5.351, 6.554], [8.543, 8.26, 6.391], [1.026, 4.237, 6.697], [4.196, 5.205, 15.903], [7.268, -0.134, 13.052], [4.233, 2.712, 5.173], [7.116, 1.806, 11.318], [5.255, 3.833, 5.788], [4.564, 8.996, 17.73], [5.98, -0.081, 23.538], [8.393, 3.485, 17.38], [5.983, 3.418, 23.548], [0.729, -0.083, 23.539], [3.167, 1.071, 16.521], [2.024, 8.659, 23.17], [-0.199, 2.297, 17.296], [5.806, 5.304, 19.341], [8.75, 1.667, 21.779], [4.876, 0.084, 19.957], [7.13, -0.057, 18.487], [6.183, -0.301, 16.041], [8.421, 6.919, 23.591], [6.028, 5.165, 21.587], [0.199, 5.913, 16.312], [4.597, 7.003, 19.756], [6.025, 8.668, 21.581], [0.56, 5.263, 19.377], [1.767, 2.062, 14.686], [5.156, 3.419, 20.014], [2.31, 9.283, 18.853], [6.029, 1.675, 21.585], [9.098, 7.084, 16.003], [9.263, 3.967, 13.786], [0.777, 5.163, 21.587], [2.027, 1.662, 23.173], [5.981, 6.92, 23.54], [3.497, 0.421, 18.374], [0.496, 4.187, 15.169], [7.276, 8.665, 23.165], [3.497, 8.661, 21.779], [9.863, -0.084, 22.065], [7.277, 1.665, 23.169], [1.611, 4.548, 17.722], [7.277, 5.166, 23.172], [2.025, 5.16, 23.174], [9.862, 6.916, 22.066], [3.17, 6.913, 23.597], [6.271, 1.733, 19.501], [3.175, 3.411, 23.599], [9.625, 5.097, 17.879], [4.611, 6.913, 22.069], [7.176, 6.608, 19.473], [3.499, 5.163, 21.786], [1.761, 2.704, 16.793], [0.728, 6.912, 23.542], [9.866, 3.416, 22.069], [1.886, 1.692, 18.674], [0.604, 8.5, 19.537], [8.421, -0.087, 23.59], [8.748, 8.667, 21.774], [5.037, 1.724, 17.992], [3.169, -0.092, 23.592], [0.779, 1.672, 21.586], [0.646, 6.993, 14.437], [3.581, 3.66, 15.866], [1.17, 7.365, 17.361], [3.162, 7.404, 18.301], [4.616, 3.415, 22.073], [8.379, 4.437, 15.554], [-0.14, 1.688, 19.24], [7.39, 1.822, 16.504], [3.502, 1.665, 21.786], [0.775, 8.664, 21.583], [8.425, 3.414, 23.593], [4.611, -0.087, 22.067], [-0.161, 3.502, 20.01], [7.343, 6.358, 15.289], [0.732, 3.415, 23.547], [8.269, 2.23, 19.082], [8.749, 5.166, 21.783], [2.724, 7.854, 13.954], [0.412, 4.771, 12.578], [10.084, 6.735, 12.711], [-0.391, -0.237, 19.847], [0.571, 3.691, 10.749], [8.478, 5.763, 13.444], [7.062, 8.163, 11.506], [8.252, 2.322, 13.562], [5.638, 1.852, 13.672], [9.952, 6.929, 19.918], [6.465, 7.62, 16.745], [5.152, 1.958, 15.783], [2.22, 4.12, 13.779], [1.97, 6.789, 19.738], [10.274, -0.277, 11.829], [6.688, 4.244, 17.904], [10.074, 8.992, 15.21], [-0.126, 0.409, 13.888], [4.313, 8.433, 15.203], [6.318, 8.525, 19.34]]}, "notes_on_the_results": {"known_limit": "Where our DFT code holds a lanthanide's 4f shell in the core, it uses pslibrary's PAW files with an added f projector. That projector was set by agreement with VASP, so a repeat in VASP isn't wholly independent. "}, "run_times": ["melt and quench of 2 cells with the learned potential PET-MAD, 64 runs (164 atoms): 2,870 to 5,125 s each on 4 vCPUs (AMD EPYC).", "r²SCAN relaxation in our DFT code, 128 runs (164 atoms): 122 to 1,159 s each on 16 vCPUs (AMD EPYC, Intel Xeon).", "HSE06 single point in our DFT code, 4 runs (164 atoms): 461 to 818 s each on 16 vCPUs (AMD EPYC, Intel Xeon)."]}